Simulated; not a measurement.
{"material": "amorphous Si₈₉La₆P₅ oxide", "family": "silicate glasses and oxynitrides", "design": {"base": "Si", "second": "La", "second_percent": 6, "third": "P", "third_percent": 5, "fourth": null, "fourth_percent": 0, "nitrogen": 0}, "nominal_atomic_percent": {"La": 2.0, "O": 66.61, "P": 1.67, "Si": 29.72}, "method": "One cell of this glass, which learned potentials quenched from the melt and DFT then relaxed. One cell's values scatter about the glass's. Springs kept the hot anions from pairing. So fast a quench leaves more disorder than a real glass has, and the composition may really crystallise or unmix. VASP then calculated the cells in r²SCAN+rVV10 at one k-point, without spin. A cell counts as relaxed if no force is over 0.15 eV/Å. A learned potential proposes how the ions follow a strain or a field, and directions in which it slides are pinned. That can leave one cell's modulus a fifth too high. The moduli are Voigt's averages, an upper bound. Neighbours are counted within 1.32 times the cation's usual distance to its three nearest anions, and their means are over the cations. The mean bond length averages each kind of bond's median. The formation energy is from the elements' crystals and molecules, whose runs had their own cutoff and k-meshes, with no correction. The electrons' responses are plain r²SCAN's. The spectrum is of independent electrons on a finer mesh, with the empty bands raised by HSE06's shift. Tauc's line is fitted where α is 30,000 to 200,000 per cm, and no gap is given where it ends well below the cells' lowest transitions. The index is at 633 nm, from ε∞ in a finite field, with that spectrum's dispersion.", "check_against_measurements": {"summary": "Against measurements on dense films and bulk glasses of oxides and oxynitrides, this method's mean error, and its root-mean-square error in a change, were: density 1% low and 5% (45 cases); Young's modulus 18% low and 21% (29 cases); index 1% high and 3% (34 cases); dielectric constant κ 3% low and 37% (76 cases); Tauc gap 13% low and 23% (31 cases, and 1 with no value). Over amorphous materials of all sorts, they were 1% high and 2% for 50 bond lengths, and 1% high and 13% for 53 coordination numbers. No formation energy or thermal conductivity was compared.", "properties": {"density": {"bar": "met", "least_change_taken_as_resolved": "12%"}, "Young's modulus": {"bar": "missed, with an error in a change of 21% (23% among films), against a bar of 11% and 64% for predicting no change", "least_change_taken_as_resolved": "26%"}, "refractive index": {"bar": "missed, with an error in a change of 4.1% among films, against a bar of 3.5% and 19% for predicting no change", "least_change_taken_as_resolved": "7%"}, "dielectric constant κ": {"bar": "missed, with an error in a change of 37% (45% among films), against a bar of 15% and 90% for predicting no change", "least_change_taken_as_resolved": "45%"}, "Tauc gap": {"bar": "missed, with an error in a change of 23%, against a bar of 9% and 39% for predicting no change", "least_change_taken_as_resolved": "26%"}, "mean bond length": {"bar": "missed, with an error in a change of 2.7% among films, against a bar of 2% and 22% for predicting no change", "least_change_taken_as_resolved": "4%"}, "mean coordination number": {"bar": "missed, with an error in a change of 13% (15% among films), against a bar of 10% and 69% for predicting no change", "least_change_taken_as_resolved": "17%"}}}, "atoms_in_the_cell": {"La": 2, "O": 68, "P": 2, "Si": 30}, "density_g_per_cm3": 2.407, "youngs_modulus_gpa": 56.634, "mean_coordination": 4.088, "mean_bond_length_angstrom": 1.672, "formation_energy_ev_per_atom": -2.963, "static_dielectric_constant": 4.436, "refractive_index": 1.481, "tauc_gap_ev": 7.243, "bulk_modulus_gpa": 34.403, "shear_modulus_gpa": 23.104, "electronic_dielectric_constant": 2.173, "hse06_gap_between_levels_at_gamma_ev": 6.231, "failures": [], "structure_from_the_learned_potential": {"cubic_cell_side_angstrom": 11.617, "positions_angstrom": {"La": [[0.754, 7.018, 9.065], [10.642, 0.197, 4.331]], "O": [[4.81, 5.156, 1.201], [3.697, 3.623, 8.503], [3.297, 10.136, 1.987], [7.952, 3.444, 6.58], [2.923, 4.54, 5.994], [10.209, 10.197, 8.293], [1.346, 3.018, 7.521], [2.029, 0.544, 4.314], [7.591, 8.541, 4.0], [11.249, 1.058, 8.082], [1.579, 7.821, 6.017], [4.761, 10.19, 9.041], [9.461, 10.299, 11.446], [8.015, 5.738, 7.796], [1.936, 1.195, 9.378], [0.143, 1.593, 2.882], [8.618, 8.64, 1.65], [7.154, 4.375, 0.214], [8.812, 7.978, 8.525], [6.001, 8.005, 9.607], [1.849, 0.466, 6.883], [0.085, 5.822, 11.198], [10.231, 5.972, 8.936], [11.198, 9.299, 1.805], [10.358, 7.873, 11.456], [0.09, 11.187, 10.206], [4.214, 11.403, 5.784], [2.516, 11.228, 11.417], [9.307, 5.761, 0.679], [3.205, 7.948, 9.248], [2.207, 3.126, 3.731], [5.409, 1.03, 3.801], [9.164, 1.421, 5.45], [7.274, 2.814, 4.106], [5.726, 9.799, 11.491], [5.813, 2.809, 1.843], [7.358, 0.223, 0.134], [6.082, 5.291, 6.217], [4.259, 7.361, 11.313], [4.849, 5.47, 10.058], [0.094, 10.117, 5.518], [10.824, 8.054, 6.875], [5.053, 3.157, 10.885], [2.095, 10.179, 9.002], [9.249, 0.545, 9.757], [4.453, 7.663, 2.237], [1.831, 5.476, 8.205], [6.685, 6.866, 0.796], [3.52, 9.185, 6.938], [6.607, 10.32, 2.234], [11.394, 7.911, 4.137], [7.423, 10.29, 9.623], [9.03, 10.692, 3.208], [6.557, 1.262, 6.109], [6.442, 10.446, 5.198], [8.583, 9.436, 6.311], [3.232, 9.007, 4.268], [4.126, 6.997, 5.527], [6.434, 7.95, 6.311], [2.604, 1.193, 1.883], [1.818, 7.985, 2.354], [8.035, 6.315, 10.183], [4.81, 6.636, 7.994], [3.506, 2.158, 5.811], [6.288, 3.853, 8.557], [4.75, 3.657, 4.093], [4.842, 0.331, 0.967], [11.207, 6.675, 1.898]], "P": [[10.683, 6.451, 0.457], [8.825, 6.458, 8.867]], "Si": [[7.219, 9.075, 5.478], [3.264, 8.687, 2.677], [7.802, 2.197, 5.547], [3.437, 9.406, 8.526], [5.812, 2.592, 3.448], [1.701, 11.363, 10.063], [5.667, 0.238, 5.223], [2.887, 0.68, 5.676], [7.955, 9.603, 2.817], [5.642, 3.862, 0.635], [2.499, 4.176, 7.54], [5.373, 6.726, 6.523], [7.02, 4.513, 7.282], [0.24, 8.025, 2.607], [5.015, 6.772, 0.973], [3.341, 3.45, 4.855], [9.589, 8.977, 7.459], [1.203, 1.488, 7.953], [4.944, 3.987, 9.466], [6.137, 11.012, 0.861], [3.123, 8.246, 5.683], [10.598, 11.576, 9.068], [8.335, 11.175, 10.652], [7.739, 5.856, 0.112], [4.635, 7.044, 9.649], [5.991, 9.565, 9.922], [0.176, 8.558, 5.594], [9.892, 9.147, 0.83], [1.69, 1.677, 3.141], [3.295, 11.542, 1.188]]}}, "structure_relaxed_by_dft": {"cubic_cell_side_angstrom": 11.614, "positions_angstrom": {"La": [[0.768, 6.982, 9.093], [10.639, 0.218, 4.316]], "O": [[4.819, 5.16, 1.202], [3.702, 3.571, 8.47], [3.299, 10.133, 1.989], [7.931, 3.431, 6.596], [2.932, 4.538, 5.983], [10.203, 10.187, 8.309], [1.342, 3.007, 7.485], [2.009, 0.557, 4.314], [7.605, 8.532, 3.998], [11.249, 1.051, 8.078], [1.568, 7.83, 6.016], [4.759, 10.181, 9.042], [9.463, 10.289, 11.422], [8.025, 5.738, 7.788], [1.938, 1.203, 9.376], [0.135, 1.627, 2.882], [8.627, 8.631, 1.639], [7.149, 4.379, 0.195], [8.786, 7.984, 8.519], [6.001, 7.993, 9.61], [1.866, 0.452, 6.894], [0.079, 5.803, 11.199], [10.224, 6.006, 8.938], [11.212, 9.297, 1.78], [10.364, 7.861, 11.441], [0.089, 11.19, 10.214], [4.203, 11.384, 5.763], [2.522, 11.22, 11.414], [9.307, 5.763, 0.677], [3.199, 7.946, 9.25], [2.231, 3.128, 3.716], [5.41, 1.022, 3.789], [9.158, 1.403, 5.475], [7.287, 2.793, 4.112], [5.732, 9.796, 11.493], [5.826, 2.811, 1.843], [7.363, 0.227, 0.14], [6.074, 5.285, 6.216], [4.275, 7.378, 11.322], [4.717, 5.457, 10.05], [0.1, 10.128, 5.51], [10.801, 8.061, 6.859], [5.042, 3.153, 10.884], [2.09, 10.181, 9.008], [9.245, 0.559, 9.751], [4.46, 7.665, 2.253], [1.859, 5.457, 8.211], [6.694, 6.872, 0.802], [3.514, 9.186, 6.941], [6.62, 10.315, 2.238], [11.382, 7.916, 4.134], [7.421, 10.29, 9.617], [9.054, 10.675, 3.204], [6.535, 1.256, 6.108], [6.433, 10.434, 5.183], [8.563, 9.446, 6.32], [3.229, 9.015, 4.273], [4.11, 6.993, 5.531], [6.424, 7.945, 6.301], [2.601, 1.188, 1.881], [1.823, 7.982, 2.36], [8.029, 6.317, 10.173], [4.816, 6.638, 7.996], [3.508, 2.149, 5.797], [6.283, 3.898, 8.585], [4.773, 3.649, 4.099], [4.848, 0.333, 0.969], [11.202, 6.68, 1.892]], "P": [[10.683, 6.443, 0.457], [8.814, 6.47, 8.861]], "Si": [[7.215, 9.067, 5.472], [3.267, 8.686, 2.684], [7.795, 2.184, 5.563], [3.429, 9.407, 8.528], [5.826, 2.583, 3.443], [1.701, 11.369, 10.066], [5.658, 0.227, 5.213], [2.88, 0.672, 5.67], [7.97, 9.591, 2.812], [5.642, 3.861, 0.632], [2.505, 4.157, 7.525], [5.365, 6.722, 6.521], [7.014, 4.521, 7.29], [0.242, 8.024, 2.605], [5.027, 6.78, 0.986], [3.356, 3.449, 4.848], [9.574, 8.982, 7.461], [1.204, 1.483, 7.948], [4.912, 3.981, 9.465], [6.145, 11.009, 0.866], [3.113, 8.249, 5.686], [10.594, 11.574, 9.072], [8.333, 11.179, 10.643], [7.744, 5.86, 0.11], [4.621, 7.043, 9.652], [5.994, 9.557, 9.922], [0.165, 8.565, 5.59], [9.898, 9.143, 0.814], [1.688, 1.689, 3.131], [3.301, 11.537, 1.188]]}}, "run_times": ["melt and quench on the learned potential PET-MAD-S 1.6 (with VASP's single points, to correct its pressure), 6 runs (99 to 102 atoms): 4,787 to 13,828 s each on 4 vCPUs (AMD EPYC, Intel Xeon).", "r²SCAN+rVV10 relaxation in VASP, 6 runs (99 to 102 atoms): 340 to 1,057 s each on 16 vCPUs (AMD EPYC, Intel Xeon).", "r²SCAN response to a field in VASP, 4 runs (101 to 102 atoms): 1,209 to 1,909 s each on 16 vCPUs (AMD EPYC, Intel Xeon).", "r²SCAN response to a field in VASP (again, by damped steps, as the Born charges had missed their sum rule), 2 runs (102 atoms): 1,024 to 2,123 s each on 16 vCPUs (AMD EPYC, Intel Xeon).", "r²SCAN+rVV10 force constants in VASP, 4 runs (101 to 102 atoms): 538 to 1,034 s each on 16 vCPUs (AMD EPYC, Intel Xeon).", "r²SCAN+rVV10 elastic constants in VASP, 6 runs (99 to 102 atoms): 1,061 to 2,544 s each on 16 vCPUs (AMD EPYC, Intel Xeon).", "HSE06 levels in VASP, 4 runs (101 to 102 atoms): 163 to 238 s each on 16 vCPUs (AMD EPYC, Intel Xeon).", "r²SCAN optical spectrum in VASP, 4 runs (101 to 102 atoms): 689 to 1,298 s each on 16 vCPUs (AMD EPYC)."]}